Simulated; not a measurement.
{"title": "Selective deposition: binding and first reactions of PH₃ [phosphine] on Si₀.₅Ge₀.₅(100)-(2×1), with one Cl on each dimer atom", "notation": "A star marks what is bound to the surface.", "series": [{"series": "Selective deposition: PH₃ [phosphine] on each surface", "what_changes": "the surface"}, {"series": "Selective deposition: each precursor on Si₀.₅Ge₀.₅(100)-(2×1), with one Cl on each dimer atom", "what_changes": "the precursor"}], "method": {"slab": "The slab was cut from the bulk crystal, with 7 atomic layers and an H-capped back. The lowest 2 layers and their H are held. For this record DFT relaxed all but the 32 held atoms of the slab's 80 (Ge₂₈Si₂₈H₁₆Cl₈), in a periodic cell of 11.07 by 11.07 Å at 90° (1.22 nm²) that is 27.5 Å high.", "dft": "Plane-wave PAW DFT, with a cutoff of 510 eV (around which the plane waves fade out), a 2×2 mesh of k-points shifted from Γ by 0.5 and 0.5 of a step, Gaussian smearing of 0.01 eV and a dipole correction. Each gas is one molecule in a box, at the same cutoff. Structures were converged on r²SCAN+rVV10's own forces, to 0.03 eV/Å unless a doubt says otherwise, by our optimiser, in which a learned potential only chooses the next point. Each energy is then a single point with a search for lower electronic states, magnetic ones included. The values in HSE06-D3(BJ), optB88-vdW, rev-vdW-DF2 and ωB97M-V are such single points on r²SCAN+rVV10's structures, and not those methods' own minima or saddles.", "search_for_poses": "Poses of the whole molecule were proposed by the learned potential PET-MAD-S 1.6.0 and another learned potential, from 208 starts and by brief heating. DFT relaxed 6 of the lowest. The bound state is the lowest that stayed whole, of those and of the reactions' own starts, and a lower one may exist.", "search_for_reactions": "The sorts of reaction were chosen by rule, from the molecule's groups and the face's sites. Each was searched with the potential PET-MAD (PET-MAD-S 1.6, learned from r²SCAN without spin), with D3(BJ) added, from many docked starts at a few sites of each kind and from the lowest poses, by climbing from half-made bonds and by driving them. A second search with a learned potential proposed further paths. DFT followed the likeliest paths of the likeliest sorts, going by their tops and by how firmly their products are held. A product is its own path's, and a lower one may lie at another site. A saddle has a negative curvature in DFT, and was followed down on both sides. No barrier was searched for between the gas, the bound state and a path's own start. A lower path, or another reaction altogether, may exist.", "warnings": "The optimiser's points go through the program's interface for dynamics, which can warn of a trajectory's energy whenever the search jumps to an unrelated structure. A real change of electronic state at a given structure shows against its single point, and is then listed as a doubt.", "states": "All of these are r²SCAN+rVV10's, unless a key names another method. An atom's number is its place in the cell, and a bonded neighbour is any atom within about 1.3 times the sum of the covalent radii, which at a saddle can be a mere contact. Energies count from the surface before the step, with any arriving gas far away. An imaginary wavenumber is from DFT's curvature along a direction that the optimiser's model gave, so its size is a lower limit. Bader's charges are left out where their basins were doubtful, and on a slab with covalent bonds between like atoms, where their signs can mislead. Löwdin's are on another scale, and are too positive by the electrons that their orbitals miss, as their mean shows. A slab's gap and edges are those of the whole thin slab at its k-points, surface states and underside included, so they aren't the material's own. Those points omit Γ, so they can overstate even the slab's gap, and serve only to compare states. Where a molecule has no bound empty level, its LUMO is a state of its box. The dipole is the whole cell's, and is positive where its positive end is on top. Lists of vibrations hold the other atoms still, and so can give a smaller imaginary one. Positions are those of the molecule and the atoms that hold it, with the vacuum along +z."}, "known_errors": ["This method's transition states missed our check against measurements: r²SCAN+rVV10 put 18 of 19, mostly of small molecules on silicon and metals, lower against the gas than experiments do, and was off by 0.38 eV on average (76% of their mean size, or 3.7 decades in a rate at 250 °C), and rev-vdW-DF2 by 0.30 eV (59%). A second check judged r²SCAN+rVV10's mean errors by pass marks that we fixed beforehand. Its measurements are mostly of small molecules, and its desorptions mostly of weakly bound ones, near 200 K. The 55 free-energy barriers to desorption from metals were 22% off, mostly too high, which passes, but is no better than guessing one value for all (rev-vdW-DF2 was 30% off, mostly too low, and misses). Without Au and Ag r²SCAN+rVV10's error is 32%, which would miss. The 31 on bare oxides and graphite were 18% off, which passes (rev-vdW-DF2 was 29% off, and misses). The 20 prefactors of desorption were 1.5 decades off, mostly too high, which only just passes, but is no better than guessing one value for all. The 16 free-energy barriers to a first reaction on metals were 26% off, mostly too low, which misses (rev-vdW-DF2 was 26% off, mostly too low, and misses). The 14 free-energy barriers to a layer's decomposition on metals were 51% off, mostly too high, which misses, and is no better than guessing one value for all (rev-vdW-DF2 was 50% off, and misses). The worst was four times too high, in a perfect layer that left its fragments no free site, and 3 more layers gave no value. The 10 chances that a precursor reacts at a collision were 4.2 decades off, too high in 8, which misses, and is no better than guessing one value for all (rev-vdW-DF2 was 4.0 decades off, too high in 8, and misses). About half of those references are our estimates from the dose that saturates a face, whereas the calculation is for its best site. The 12 chances that H₂ or CH₄ reacts at a collision with a metal were 1.6 decades off, too high in 12, which passes (rev-vdW-DF2 was 1.0 decades off, too high in 10, and passes). The 43 full layers' densities were 27% off, which misses. On metals the outcome was right for 42 of 43 molecules that react on heating, and 18 of 27 that leave whole, which misses. Another 5 of its slowest cases hadn't ended. No rate was checked for a precursor of Mo, Ru or Hf, on a native oxide, or for any precursor on a layer.", "In r²SCAN+rVV10, 39 bound states moved by 0.02 eV on average (1% of the binding), and by 0.2 eV at most. The tops of 34 fastest reactions moved by 0.11 eV (11% of the barrier): four were lower by 0.1 to 0.5 eV, and three were higher, the worst by 0.8 and 1.2 eV. Once a slower reaction's top fell by 0.5 eV, which made it the fastest. Both searches share their potentials and their rules for sites, so they can miss the same path.", "Outside the rates, energies are electronic ones, extrapolated to no smearing, with no zero-point, thermal or entropy terms and no spin–orbit coupling. They hold for this slab and coverage, and the slab's size wasn't varied for this case.", "The face is one ideal slab, without steps, defects or impurities other than any that its description names, and it carries one such molecule in each cell.", "These are calculated steps on ideal slabs, and no forecast of whether or where a film grows, even where the methods agree. A rule that we built on such steps called 22 of 50 published cases of selective deposition rightly (44%), where always saying “no selectivity” gets 25."], "doubts": ["The alloy is one random arrangement, with each layer half Ge and every dimer Si–Ge, whereas Ge gathers at a real face."], "binding": {"value": {"quantity": "adsorption energy, which is negative where it binds. With its sign turned it's the barrier to desorption, if none lies in the way of adsorption", "eV": {"r²SCAN+rVV10": -0.15, "HSE06-D3(BJ)": -0.19, "optB88-vdW": -0.2, "rev-vdW-DF2": -0.14, "ωB97M-V": -0.17}, "agreement": "The slab's 5 methods with dispersion agree on the sign, and span 0.06 eV, or 40% of r²SCAN+rVV10's value."}, "relaxed_poses_above_the_lowest_in_r²SCAN+rVV10_eV": "0.00, 0.00, 0.01, 0.01, 0.14 (it reacted), 0.17 (it reacted). These are the relaxations' own energies, before any search for a lower magnetic state.", "held_by": "no bond or hydrogen bond, going by distances", "shortest_distances_Å": {"its P to the face's Cl": 3.57}, "states": {"the surface alone": {"bonded_neighbours_Å": {"Cl78": "Ge54 2.16", "Cl80": "Ge56 2.16"}, "loewdin_charges_e": {"Cl78": -0.22, "Cl80": -0.22, "mean of all atoms": 0.04}, "gap_eV": {"r²SCAN+rVV10": 1.48, "HSE06-D3(BJ)": 1.89}, "band_edges_from_the_vacuum_eV": {"r²SCAN+rVV10": {"highest_filled": -6.31, "lowest_empty": -4.83}, "HSE06-D3(BJ)": {"highest_filled": -6.61, "lowest_empty": -4.71}}, "dipole_e_Å": -0.9}, "the free molecule": {"bonded_neighbours_Å": {"P81": "H84 1.42, H82 1.42, H83 1.42", "H84": "P81 1.42"}, "loewdin_charges_e": {"P81": 0.06, "H84": 0.04, "mean of all atoms": 0.05}, "homo_lumo_gap_eV": {"r²SCAN+rVV10": 6.77, "HSE06-D3(BJ)": 6.92}}, "the bound molecule": {"bonded_neighbours_Å": {"Cl78": "Ge54 2.17", "Cl80": "Ge56 2.16", "P81": "H84 1.42, H83 1.42, H82 1.42", "H84": "P81 1.42"}, "loewdin_charges_e": {"Cl78": -0.22, "Cl80": -0.21, "P81": 0.05, "H84": 0.03, "mean of all atoms": 0.04}, "gap_eV": {"r²SCAN+rVV10": 1.48, "HSE06-D3(BJ)": 1.89}, "dipole_e_Å": -0.9}}, "vibrations": {"method": "r²SCAN+rVV10, harmonic, with imaginary wavenumbers written as negative", "moving_atoms": "H3P", "zero_point_energy_less_the_reactants_eV": 0.02, "wavenumbers_per_cm": [2411, 2402, 2390, 1127, 1126, 993, 125, 99, 86, 48, 29, 27]}, "positions_Å": "Ge54 2.25 8.88 15.09; Ge56 3.27 2.18 15.11; Cl78 2.76 8.40 17.14; Cl80 2.71 2.69 17.14; P81 2.55 5.04 19.81; H82 2.92 6.03 20.75; H83 3.81 4.39 19.88; H84 2.93 5.83 18.70"}, "other_sorts_that_were_searched": [{"sort": "a swap of its H for the face's Cl", "equation": "Cl* + PH₃ → H* + PH₂Cl", "outcome": "The potential ranked it behind those above, so DFT didn't follow it."}], "run_times": ["placing of the adsorbate's starts, by geometry alone: 2 s on 4 vCPUs (AMD EPYC).", "relaxations with a learned potential, and not DFT, 2 runs (84 atoms): 2 to 22 s each on one shared H100.", "anneals by molecular dynamics, and relaxations with a learned potential, and not DFT, 5 runs (82 to 84 atoms): 19 to 57 s each on one shared H100.", "search for poses with the learned potential PET-MAD-S 1.6.0 and D3 (84 atoms): 802 s on 16 vCPUs (AMD EPYC).", "r²SCAN+rVV10 relaxation, with the learned potential PET-MAD choosing the steps, 16 runs (80 to 84 atoms): 34 to 268 s each on 16 vCPUs (AMD EPYC, Intel Xeon).", "r²SCAN+rVV10 single point, with a search for lower electronic states, 27 runs (80 to 84 atoms): 79 to 472 s each on 16 vCPUs (AMD EPYC, Intel Xeon).", "r²SCAN+rVV10 relaxation of a molecule in the DFT code, with the learned potential PET-MAD choosing the steps, 3 runs (2 to 4 atoms): 30 to 132 s each on 8 vCPUs (Intel Xeon).", "r²SCAN+rVV10 single point of a molecule in the DFT code, with a search for lower electronic states, 3 runs (2 to 4 atoms): 21 to 41 s each on 8 vCPUs (Intel Xeon).", "search for the step's paths with the learned potential PET-MAD and D3(BJ), 3 runs (84 atoms): 2,031 to 4,635 s each on 16 vCPUs (AMD EPYC).", "first guesses at the step's saddles with the learned potential PET-MAD and D3(BJ), 3 runs (84 atoms): 243 to 435 s each on 16 vCPUs (AMD EPYC).", "searches for saddles and their ends with a learned potential, and not DFT, 9 runs (84 atoms): 20 to 330 s each on one shared H100.", "turning groups about their bonds, with no energies, 3 runs: 2 s each on 4 vCPUs (AMD EPYC, Intel Xeon).", "checks of the proposed structures with the learned potential PET-MAD and D3(BJ), 3 runs (84 atoms): 104 to 231 s each on 8 vCPUs (AMD EPYC).", "r²SCAN+rVV10 search for saddles and their ends in the DFT code, with the learned potential PET-MAD choosing the steps, 4 runs (84 atoms): 261 to 1,347 s each on 32 vCPUs (AMD EPYC, Intel Xeon).", "rev-vdW-DF2 single point of a molecule in the DFT code, with a search for lower electronic states, 3 runs (2 to 4 atoms): 27 to 59 s each on 8 vCPUs (Intel Xeon).", "optB88-vdW single point of a molecule in the DFT code, with a search for lower electronic states, 3 runs (2 to 4 atoms): 29 to 64 s each on 8 vCPUs (Intel Xeon).", "HSE06-D3(BJ) single point of a molecule in the DFT code, with a search for lower electronic states, 3 runs (2 to 4 atoms): 35 to 78 s each on 8 vCPUs (Intel Xeon).", "ωB97M-V single point of a molecule in the DFT code, with a search for lower electronic states, 3 runs (2 to 4 atoms): 63 to 146 s each on 8 vCPUs (Intel Xeon).", "rev-vdW-DF2 single point, with a search for lower electronic states, 3 runs (80 to 84 atoms): 67 to 283 s each on 16 vCPUs (AMD EPYC, Intel Xeon).", "optB88-vdW single point, with a search for lower electronic states, 3 runs (80 to 84 atoms): 65 to 203 s each on 16 vCPUs (AMD EPYC, Intel Xeon).", "HSE06-D3(BJ) single point, with a search for lower electronic states, 3 runs (80 to 84 atoms): 388 to 1,201 s each on 16 vCPUs (AMD EPYC, Intel Xeon).", "ωB97M-V single point, with a search for lower electronic states, 3 runs (80 to 84 atoms): 2,289 to 4,801 s each on 16 vCPUs (Intel Xeon).", "rev-vdW-DF2 single points on 5 structures in the DFT code, with a search for lower electronic states (84 atoms): 461 s on 16 vCPUs (Intel Xeon).", "optB88-vdW single points on 5 structures in the DFT code, with a search for lower electronic states (84 atoms): 845 s on 16 vCPUs (Intel Xeon).", "HSE06-D3(BJ) single points on 5 structures in the DFT code, with a search for lower electronic states (84 atoms): 2,877 s on 16 vCPUs (Intel Xeon).", "ωB97M-V single points on 5 structures in the DFT code, with a search for lower electronic states (84 atoms): 28,392 s on 16 vCPUs (Intel Xeon).", "rev-vdW-DF2 single points on 3 structures in the DFT code, with a search for lower electronic states, 2 runs (84 atoms): 573 to 727 s each on 16 vCPUs (Intel Xeon).", "optB88-vdW single points on 3 structures in the DFT code, with a search for lower electronic states, 2 runs (84 atoms): 299 to 395 s each on 16 vCPUs (Intel Xeon).", "HSE06-D3(BJ) single points on 3 structures in the DFT code, with a search for lower electronic states, 2 runs (84 atoms): 1,363 to 4,371 s each on 16 vCPUs (AMD EPYC, Intel Xeon).", "ωB97M-V single points on 3 structures in the DFT code, with a search for lower electronic states, 2 runs (84 atoms): 10,266 to 14,031 s each on 16 vCPUs (Intel Xeon).", "rev-vdW-DF2 single points on 4 structures in the DFT code, with a search for lower electronic states (84 atoms): 320 s on 16 vCPUs (Intel Xeon).", "optB88-vdW single points on 4 structures in the DFT code, with a search for lower electronic states (84 atoms): 507 s on 16 vCPUs (Intel Xeon).", "HSE06-D3(BJ) single points on 4 structures in the DFT code, with a search for lower electronic states (84 atoms): 3,647 s on 16 vCPUs (Intel Xeon).", "ωB97M-V single points on 4 structures in the DFT code, with a search for lower electronic states (84 atoms): 17,742 s on 16 vCPUs (Intel Xeon).", "r²SCAN+rVV10 force constants by finite differences in the DFT code, 6 runs (80 to 84 atoms): 89 to 1,302 s each on 16 vCPUs (AMD EPYC, Intel Xeon).", "r²SCAN+rVV10 force constants by finite differences in the DFT code, 2 runs (2 to 4 atoms): 33 to 112 s each on 8 vCPUs (AMD EPYC, Intel Xeon)."]}